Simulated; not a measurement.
{"formula": "Mg5NiAg6", "space_group": "Immm", "property": "Bader charges", "method": {"name": "r²SCAN, with Bader's analysis of the density", "program": "our DFT code", "known_error": "In our tests on over 100 crystals, our DFT code's and VASP's mean charges of an element differed by 0.01 e in the median, and by about 0.3 e at most, in perchlorates, where our DFT code's match a calculation with all the electrons."}, "notes": ["Sites are numbered by element in the order of the structure's list, and are given only where an element's atoms differ by 0.05 e or more.", "A Bader charge is not an oxidation state: in a salt it's usually smaller, and in an alloy it also counts how the atoms share the space.", "Our own script averages the atoms' charges, and gives any maximum of the density on a bond between two like atoms of a non-metal or metalloid to those atoms.", "Electrons between the atoms, as in an electride, count as an atom's unless the density has a maximum there."], "values": {"mean_charges_e": {"Mg": 1.56, "Ni": -0.1, "Ag": -1.28}, "charges_of_unlike_sites_e": {"Ag1": -1.05, "Ag2": -1.4}, "mean_basin_volumes_Å3": {"Mg": 6.2, "Ni": 14.3, "Ag": 26.8}}, "structure": {"cell": {"a": 4.581, "b": 6.521, "c": 13.782}, "sites": [["Mg", "2a", 0, 0, 0], ["Mg", "4i", 0, 0, 0.3291], ["Mg", "4j", 0.5, 0, 0.166], ["Ni", "2d", 0.5, 0, 0.5], ["Ag", "4h", 0, 0.2313, 0.5], ["Ag", "8l", 0, 0.2616, 0.1583]], "relaxed_in": "r²SCAN", "starting_structure": "a calculated one from the Alexandria database"}, "ground_state": {"method": "r²SCAN", "program": "our DFT code", "energy_above_hull_meV_per_atom": 70, "magnetic_order": "none"}, "run_times": {"this_property": ["Our DFT code, r²SCAN single point with Bader charges (12 atoms, 432 k-points): 41 s on 4 vCPUs (AMD EPYC)."]}}